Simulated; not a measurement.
{"material": "amorphous Ge₃₃Se₅₄Te₁₃", "family": "selector and phase-change alloys", "design": {"base": "Se", "second": "Ge", "second_percent": 33, "third": "Te", "third_percent": 13, "fourth": null, "fourth_percent": 0}, "nominal_atomic_percent": {"Ge": 33.0, "Se": 54.0, "Te": 13.0}, "method": "One cell of this glass, which learned potentials quenched from the melt and DFT then relaxed. One cell's values scatter about the glass's. The melts were cooled under a load, which was chosen to bring six trial glasses near their measured densities. So fast a quench leaves more disorder than a real glass has, and the composition may really crystallise or unmix. VASP then calculated the cells in r²SCAN+rVV10 at one k-point, without spin. A cell counts as relaxed if no force is over 0.15 eV/Å. A learned potential proposes how the ions follow a strain or a field, and directions in which it slides are pinned. That can leave one cell's modulus a fifth too high. The moduli are Voigt's averages, an upper bound. Neighbours are counted within 0.4 Å of the sum of their covalent radii but not across four-membered rings, and their means are over the atoms. The mean bond length averages each kind of bond's median. The formation energy is from the elements' crystals and molecules, whose runs had their own cutoff and k-meshes, with no correction. The electrons' responses are plain r²SCAN's. The spectrum is of independent electrons on a finer mesh, with the empty bands raised by HSE06's shift. Tauc's line is fitted where α is 100,000 to 400,000 per cm. The index is at 1550 nm, from that spectrum alone. The index leaves out the defects' absorption, below the Tauc gap or under 0.25 eV in r²SCAN. A nearly gapless cell's index can be a fifth from the others'.", "check_against_measurements": {"summary": "Against measurements on chalcogenide films and glasses, this method's mean error, and its root-mean-square error in a change, were: density 3% low and 4% (32 cases, and 1 with no value); Young's modulus 14% low and 20% (32 cases); index 7% high and 11% (18 cases); dielectric constant κ 4% high and 24% (8 cases, and 2 with no value); Tauc gap 22% low and 29% (27 cases). Over amorphous materials of all sorts, they were 1% high and 2% for 50 bond lengths, and 1% high and 13% for 53 coordination numbers. Between like materials the Tauc gap did no better than predicting no change. There were too few cases to judge dielectric constant κ. No formation energy or thermal conductivity was compared.", "properties": {"density": {"bar": "met", "least_change_taken_as_resolved": "10%"}, "Young's modulus": {"bar": "missed, with an error in a change of 20%, against a bar of 13% and 44% for predicting no change", "least_change_taken_as_resolved": "22%"}, "refractive index": {"bar": "missed, with an error in a change of 11%, against a bar of 3.5% and 22% for predicting no change", "least_change_taken_as_resolved": "13%"}, "mean bond length": {"bar": "missed, with an error in a change of 2.7% among films, against a bar of 2% and 22% for predicting no change", "least_change_taken_as_resolved": "4%"}, "mean coordination number": {"bar": "missed, with an error in a change of 13% (15% among films), against a bar of 10% and 69% for predicting no change", "least_change_taken_as_resolved": "17%"}}, "failed": {"Tauc gap, between like materials": "an error in a change of 29%, against a bar of 9% and 24% for predicting no change"}}, "atoms_in_the_cell": {"Ge": 33, "Se": 54, "Te": 13}, "density_g_per_cm3": 4.488, "youngs_modulus_gpa": 18.688, "mean_coordination": 2.62, "mean_bond_length_angstrom": 2.434, "formation_energy_ev_per_atom": -0.152, "static_dielectric_constant": 10.192, "refractive_index": 2.737, "tauc_gap_ev": 1.382, "bulk_modulus_gpa": 13.567, "shear_modulus_gpa": 7.355, "electronic_dielectric_constant": 7.13, "hse06_gap_between_levels_at_gamma_ev": 1.341, "failures": [], "structure_from_the_learned_potential": {"cubic_cell_side_angstrom": 14.561, "positions_angstrom": {"Ge": [[6.243, 2.816, 6.803], [1.944, 8.444, 8.51], [3.628, 3.337, 11.555], [4.271, 10.807, 5.978], [6.046, 8.482, 14.213], [8.056, 6.246, 1.737], [12.35, 0.879, 0.78], [2.796, 13.072, 8.1], [12.782, 0.727, 4.199], [7.875, 13.982, 11.132], [3.176, 10.48, 14.146], [10.214, 13.168, 13.585], [11.679, 9.799, 13.87], [10.837, 6.85, 8.976], [1.042, 6.041, 5.894], [4.563, 9.478, 11.12], [13.425, 7.994, 1.068], [9.469, 12.36, 6.82], [7.369, 8.429, 7.329], [5.506, 4.995, 14.286], [12.734, 0.042, 8.185], [13.376, 5.096, 13.12], [8.275, 5.042, 8.521], [6.258, 3.521, 2.987], [10.202, 3.325, 2.449], [9.08, 1.676, 8.509], [4.444, 0.085, 10.586], [4.329, 11.832, 2.4], [4.642, 1.627, 8.522], [10.728, 8.997, 7.721], [11.979, 7.014, 11.175], [7.393, 11.365, 4.34], [14.02, 11.17, 8.351]], "Se": [[10.368, 11.367, 0.512], [6.284, 5.184, 7.272], [7.871, 4.934, 14.362], [8.372, 14.39, 14.426], [8.31, 1.274, 12.566], [11.339, 1.706, 9.199], [2.051, 12.58, 13.98], [11.096, 5.209, 12.449], [2.577, 8.867, 12.605], [12.17, 13.838, 5.999], [3.118, 3.334, 9.234], [9.591, 12.4, 11.439], [2.302, 13.582, 10.324], [14.273, 6.677, 11.568], [8.749, 10.352, 8.315], [10.383, 5.142, 7.337], [3.464, 0.409, 6.846], [3.97, 7.706, 9.341], [6.068, 9.453, 5.161], [4.582, 11.471, 8.198], [4.479, 6.938, 0.602], [3.045, 9.898, 1.924], [5.317, 4.923, 11.898], [14.031, 9.826, 14.222], [7.877, 14.231, 8.769], [2.021, 4.317, 12.965], [8.598, 6.985, 9.825], [11.426, 14.184, 2.57], [12.696, 9.986, 6.748], [0.756, 9.969, 9.938], [5.517, 10.818, 13.938], [4.981, 2.541, 4.761], [7.363, 13.157, 5.78], [3.833, 12.646, 4.565], [0.509, 6.583, 8.165], [12.319, 14.242, 13.3], [10.988, 2.767, 0.274], [8.162, 2.113, 2.802], [0.939, 12.273, 6.786], [7.903, 8.544, 1.198], [6.579, 5.777, 3.534], [8.533, 2.224, 6.277], [0.464, 0.407, 3.57], [6.715, 11.731, 2.137], [10.205, 5.707, 2.612], [4.133, 1.279, 12.573], [2.988, 7.15, 5.105], [11.122, 7.886, 0.522], [8.102, 3.219, 10.024], [6.489, 8.041, 11.979], [4.709, 3.231, 1.147], [12.674, 12.674, 9.594], [0.202, 1.175, 8.621], [5.808, 12.849, 11.314]], "Te": [[0.261, 1.605, 1.227], [9.887, 10.598, 4.41], [2.004, 9.392, 5.882], [11.045, 9.444, 11.375], [13.897, 3.128, 7.211], [11.88, 3.132, 4.44], [13.786, 8.962, 3.457], [3.66, 13.857, 0.913], [13.378, 6.49, 4.549], [14.21, 5.529, 0.986], [9.577, 8.001, 5.518], [14.532, 2.78, 12.666], [1.551, 3.533, 5.61]]}}, "structure_relaxed_by_dft": {"cubic_cell_side_angstrom": 14.547, "positions_angstrom": {"Ge": [[6.148, 2.807, 6.779], [2.208, 8.485, 8.527], [3.618, 3.442, 11.586], [4.327, 10.94, 5.901], [6.237, 8.517, 14.38], [8.093, 6.274, 1.914], [12.23, 0.781, 0.785], [2.756, 13.087, 8.044], [12.578, 0.541, 4.237], [7.785, 13.97, 11.123], [3.367, 10.475, 14.042], [10.168, 13.044, 13.46], [11.683, 9.632, 13.714], [10.85, 7.002, 8.661], [1.241, 6.068, 5.959], [4.986, 9.442, 11.187], [13.411, 7.857, 1.04], [9.095, 12.232, 7.214], [7.273, 8.446, 7.301], [5.523, 5.12, 14.342], [12.633, 14.465, 8.147], [13.266, 5.001, 13.077], [8.233, 5.075, 8.422], [6.208, 3.546, 3.02], [10.129, 3.263, 2.468], [8.988, 1.696, 8.492], [4.355, 0.143, 10.538], [4.399, 11.92, 2.349], [4.566, 1.654, 8.497], [10.875, 9.423, 7.854], [11.896, 6.8, 10.923], [7.384, 11.503, 4.364], [14.144, 11.056, 8.289]], "Se": [[10.306, 11.191, 0.338], [6.182, 5.161, 7.244], [7.893, 5.025, 14.47], [8.356, 14.287, 14.364], [8.28, 1.254, 12.567], [11.243, 1.584, 9.191], [2.204, 12.551, 13.844], [11.015, 5.047, 12.301], [2.856, 8.819, 12.507], [11.954, 13.627, 6.031], [3.104, 3.421, 9.269], [9.471, 12.329, 11.307], [2.227, 13.612, 10.274], [14.175, 6.606, 11.573], [7.706, 10.524, 8.427], [10.288, 5.103, 7.214], [3.321, 0.497, 6.83], [4.306, 7.792, 9.227], [6.025, 9.557, 4.99], [4.66, 11.639, 8.122], [4.587, 7.055, 0.774], [3.177, 9.96, 1.859], [5.254, 5.103, 11.958], [14.02, 9.728, 14.202], [7.64, 14.329, 8.776], [1.96, 4.27, 13.058], [8.549, 7.087, 9.596], [11.214, 14.087, 2.541], [13.137, 9.54, 6.823], [1.04, 10.056, 9.916], [5.724, 10.815, 13.866], [4.9, 2.503, 4.727], [7.4, 13.371, 5.697], [3.816, 12.764, 4.481], [0.865, 6.527, 8.27], [12.249, 14.194, 13.236], [10.896, 2.693, 0.274], [8.055, 2.077, 2.748], [0.951, 12.264, 6.693], [7.92, 8.612, 1.573], [6.626, 5.742, 3.706], [8.432, 2.205, 6.244], [0.272, 0.179, 3.632], [6.796, 11.94, 2.14], [10.23, 5.635, 2.749], [4.237, 1.367, 12.522], [3.163, 7.188, 5.111], [11.127, 7.727, 0.408], [8.071, 3.28, 9.998], [6.857, 7.915, 12.226], [4.627, 3.385, 1.187], [12.699, 12.508, 9.527], [0.087, 1.131, 8.54], [5.686, 12.871, 11.279]], "Te": [[0.146, 1.458, 1.342], [9.873, 10.775, 4.582], [2.102, 9.437, 5.908], [11.066, 9.331, 11.222], [13.798, 3.166, 7.21], [11.736, 2.962, 4.517], [13.76, 8.89, 3.388], [3.799, 13.883, 0.756], [13.515, 6.492, 4.666], [14.109, 5.363, 0.986], [9.674, 8.225, 5.63], [14.512, 2.696, 12.707], [1.525, 3.503, 5.658]]}}, "run_times": ["melt and quench on a learned NEP in LAMMPS, and an anneal on PET-MAD-S 1.6, 6 runs (100 atoms): 756 to 1,386 s each on 4 vCPUs (AMD EPYC, Intel Xeon).", "r²SCAN+rVV10 relaxation in VASP, 6 runs (100 atoms): 608 to 5,313 s each on 16 vCPUs (AMD EPYC).", "r²SCAN response to a field in VASP, 4 runs (100 atoms): 1,232 to 4,756 s each on 16 vCPUs (AMD EPYC, Intel Xeon).", "r²SCAN+rVV10 force constants in VASP, 4 runs (100 atoms): 515 to 1,152 s each on 16 vCPUs (AMD EPYC).", "r²SCAN+rVV10 elastic constants in VASP, 6 runs (100 atoms): 994 to 1,449 s each on 16 vCPUs (AMD EPYC).", "HSE06 levels in VASP, 4 runs (100 atoms): 133 to 224 s each on 16 vCPUs (AMD EPYC, Intel Xeon).", "r²SCAN optical spectrum in VASP, 4 runs (100 atoms): 444 to 612 s each on 16 vCPUs (AMD EPYC)."]}